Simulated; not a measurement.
{"formula": "Sc6Sn2C", "space_group": "Fm-3m", "property": "Mössbauer parameters", "of": {"nucleus": "119Sn"}, "method": {"name": "r²SCAN", "program": "dft", "known_error": "In our tests its isomer shifts missed 27 measured ones by 0.12 mm/s on average, and its splittings were typically a quarter off, and too large for tin(II)."}, "notes": ["The parameters are for atoms at rest. Velocities are for the γ ray of 23.87 keV.", "The hyperfine field rests on the calculated magnetic order, leaves out its orbital and dipolar parts, and isn't given as a value. At Sb in Pd₂MnSb it was 15% too large (Phys. Rev. C 13, OSTI 7362589).", "The isomer shift is against CaSnO₃ or SnO₂, from the density at the nucleus by a straight line that is fitted to the measured shifts of 27 sites. How well it ranks similar crystals hasn't been tested.", "The values leave out spin–orbit coupling."], "caution": "The crystal's structure or ground state is in some doubt; see the notes after the results.", "values": {"sites": {"Sn": {"isomer_shift_mm_per_s": 1.58, "quadrupole_splitting_mm_per_s": 0, "contact_hyperfine_field_T": null}}}, "structure": {"cell": {"a": 9.057}, "sites": [["Sc", "24e", 0.2469, 0, 0], ["Sn", "8c", 0.25, 0.25, 0.25], ["C", "4a", 0, 0, 0]], "relaxed_in": "r²SCAN", "starting_structure": "a calculated one from the Alexandria database"}, "ground_state": {"method": "r²SCAN", "program": "dft", "energy_above_hull_meV_per_atom": 39, "magnetic_order": "ferromagnetic"}, "notes_on_the_results": {"notes": ["At Sn the calculation gives a contact hyperfine field of −18.4 T, counted as positive along the crystal's net spin moment.", "By Löwdin's projections, Sn's valence shell holds 1.42 s and 3.56 p electrons. These counts move charge from anions to cations, so they compare only between sites with like neighbours, and to about 0.03 electron. In a few test crystals an s electron was worth about +3.6 mm/s of shift, and a p electron −0.4.", "The remaining notes are on the crystal's structure and ground state.", "DFT often gives a metal weak moments that the real one lacks, so this one's may not be real."]}, "run_times": {"this_property": ["r²SCAN single point with electric field gradients (9 atoms, 13×13×13 k-mesh, spin-polarised): 20 s on 16 vCPUs (AMD EPYC).", "r²SCAN single point with electric field gradients (9 atoms, 1,024 k-points, spin-polarised): 33 s on 4 vCPUs (AMD EPYC).", "r²SCAN single point (9 atoms, 8×8×8 k-mesh, spin-polarised): 37 s on 4 vCPUs (AMD EPYC).", "Together these used 10 vCPU-minutes."]}}